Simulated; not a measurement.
{"formula": "Zr2TiNb", "space_group": "Fm-3m", "property": "plasma frequency and Fermi velocity", "method": {"name": "r²SCAN", "program": "The DFT code and BoltzTraP2 26.3.1", "known_error": "In our tests on 28 metals, its plasma frequencies missed the measured ones by 13% in the median and were mostly too high, most of all in the magnets Fe and FeSn, at 1.7 and 2.6 times the measured."}, "notes": ["BoltzTraP2 interpolated the bands from 104 irreducible k-points. The sums over the Fermi surface are at 300 K, without spin–orbit coupling. The plasma frequency is Drude's, unscreened. All electrons are taken to have one mean free path λ, which isn't calculated. Correlations that make electrons heavier are left out.", "These are the figures of the magnetic order that is given, and can change much with that order.", "The remaining notes are on the crystal's structure and ground state.", "r²SCAN can give a metal moments that are too large, or that the real one lacks, and can choose the wrong order."], "structure": {"cell": {"a": 6.936}, "sites": [["Zr", "8c", 0.25, 0.25, 0.25], ["Ti", "4a", 0, 0, 0], ["Nb", "4b", 0.5, 0.5, 0.5]], "relaxed_in": "r²SCAN", "starting_structure": "a calculated one from the Alexandria database"}, "values": {"plasma_frequency_eV": 5.13, "rms_fermi_velocity_1e5_m_per_s": 4.59, "resistivity_times_mean_free_path_1e-16_ohm_m2": 8.86, "spin_polarisation_of_current_percent": 1}, "ground_state": {"method": "r²SCAN", "program": "dft", "energy_above_hull_meV_per_atom": 78, "magnetic_order": "ferrimagnetic"}, "notes_on_the_results": {"notes": ["The mean plasma frequency is 3.65 eV for the majority spin and 3.61 eV for the minority spin, which add in squares. In these sums the two spins have 0.62 and 0.37 states per eV and atom, with root-mean-square velocities of 4.12 and 5.28 × 10⁵ m/s. With one relaxation time, the current's spin polarisation is 1%, in favour of the majority spin."]}, "run_times": {"this_property": ["r²SCAN single point with band energies, 2 runs (4 atoms, 14×14×14 k-mesh, spin-polarised): 32 s (bands at 45 k-points) and 37 s (bands at 104 k-points) on 4 vCPUs (Intel Xeon).", "r²SCAN single point with band energies (4 atoms, 14×14×14 k-mesh, bands at 320 k-points, spin-polarised): 9 s on 16 vCPUs (AMD EPYC).", "BoltzTraP2, band interpolation and Boltzmann transport, 2 runs (4 atoms): 12 s (11 bands, 104 irreducible k-points) and 14 s (12 bands, 45 irreducible k-points) on 4 vCPUs (Intel Xeon).", "Together these used 8.7 vCPU-minutes."]}}